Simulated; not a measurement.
{"property": "XPS core-level shifts at a defect", "host": "wurtzite AlN", "formula": "AlN", "space_group": "P6_3mc", "defect": "B on a site of Al next to S on a site of N", "symbol": "B_Al–S_N(-1)", "charge": -1, "series": ["Core-level shifts of B in wurtzite AlN", "Core-level shifts of S in wurtzite AlN", "Core-level shifts of the host's atoms around a guest on a site of Al next to S on a site of N in wurtzite AlN"], "method": "Every value is calculated by DFT, and not measured, in the plane-wave PAW program VASP 6.6.1. The cell has 160 sites, on a lattice from r²SCAN in our DFT code, with one mean-value k-point, a cutoff of 410 eV and the PAW files Al_GW, B_GW, N and S_GW. The start is the lowest state of this charge in an earlier search of many sites, shapes and spins, in r²SCAN and HSE06. Its relaxation is in the meta-GGA r²SCAN, as a closed shell. That state's bonds, charges and core levels are used to choose at most three atoms, within 5.5 Å of the defect. On that structure, r²SCAN, the screened hybrid HSE06 and the GGA PBEsol give each one's binding energy as the difference of two total energies (ΔSCF), without and with a whole core hole. Its electron leaves the cell, the valence electrons relax, and the atoms and the other core electrons are held. The hole has no spin, and there is no spin–orbit coupling. Such an energy holds a constant of the PAW file, so only its shift is given, from a reference in the same supercell. Our own code aligns each cell with the perfect one by its far atoms' core levels, and takes out the potential of a charged defect's images, as Kumagai and Oba's point charges (Phys. Rev. B 89, 195205) in the crystal's calculated static permittivity. Bader charges are from critic2, with the smooth valence density summed in the whole density's basins, so they can differ from all-electron ones. The warm-ups start from neutral atoms' density, which in a charged cell draws a harmless warning from VASP's mixer (BRMIX).", "definitions": "A positive shift is to a higher binding energy. It's that between two peaks of one sample, with one Fermi level, in the limit of few defects. A defect that moves the Fermi level also moves all the peaks together, which isn't counted. A charged defect's own potential is counted, with no screening by free carriers or by a nearby defect of the other sign. The initial-state part is from the Kohn–Sham core level in the ground state, and the screening part is the rest, which is negative where the electrons screen the hole better than at the reference. The final state is the one that an SCF with a closed shell reached, and there are no satellites, widths or intensities. Few atoms lie beside a dilute defect, so a shift doesn't show that its peak could be seen. A small v is a vacancy.", "lab_check": "This method missed its lab check, whose mark was a mean miss of 25%. On 36 shifts of a host's atom with one or two known bonds changed, r²SCAN's mean miss was 0.63 eV, or 56% of the measured shifts' mean size (59% in HSE06 and 52% in PBEsol). Of the 34 that were measured at 0.3 eV or more, it gave 33 the right sign and 1 almost no shift, but it gave the smaller shift of Si–H in silicon the wrong sign. All are lines of O, C, Si, Ge or As, so no metal's line was checked, and none was measured at a lone defect in a bulk crystal. They are of the same bond at a surface, at an interface or in a film, where its strain, screening and charge differ. Our shift was too large in 13 of the 14 where our defect was charged (mostly O–H), and too small in 15 of the 22 where it was neutral. On 6 shifts between two forms of a guest, mostly in heavily doped or implanted samples, r²SCAN's mean miss was 2.55 eV (89%), with every sign right. Most of that miss is from two shifts in SiO₂ between forms of opposite charge, which it made about 2.5 times too large.", "known_error": "In our tests in r²SCAN, a cell about twice as large moved 35 shifts at 16 charged defects by a mean 0.02 eV (1.5% of their mean size) and at most 0.08, and 12 shifts at 6 neutral ones by a mean 0.04 eV (6%) and at most 0.15, at a deep defect in silicon. A cutoff of 600 eV with harder PAW files for the light elements moved 20 shifts by a mean 0.01 eV (0.7%). Like atoms' core levels in the perfect cells differ by up to 0.04 eV, and mostly by under 0.01, so a shift of under 0.1 eV means little. Searching 61 defects again, with three times the random moves, found a lower state at 7 of their 183 stable charges (4%).", "notes": ["In our test on one pair of gas molecules, the frozen core of this PAW file for B made the B 1s shift 7% larger than all-electron ΔSCF's in PySCF.", "In our tests on a few gas molecules, the frozen core of this PAW file for S made S 2p shifts about 6% larger than all-electron ΔSCF's in PySCF.", "In our tests on a few gas molecules, the frozen core of this PAW file for Al put two Al 2p shifts a mean 0.15 eV (12%) off all-electron ΔSCF's in PySCF."], "lines": [{"line": "B 1s", "atom": "B1", "which": "the defect's own B", "neighbours_in_r²SCAN": "3 N at 1.68 to 1.69 Å and 2 Al at 2.19 to 2.20 Å", "Bader_charge_in_r²SCAN_e": 0.76, "against": "the line of B_Al(0) in the same crystal", "shift_eV": {"r²SCAN": -3.2, "HSE06": -3.22, "PBEsol": -2.93}, "agreement_between_methods": "The three methods agree on the sign. They span 0.29 eV, or 9% of their mean size.", "parts_in_r²SCAN_eV": {"initial_state": -2.73, "screening": -0.47}, "alignment_and_images_included_in_r²SCAN_eV": -0.33, "reference_sites_in_r²SCAN": [{"neighbours": "4 N at 1.66 to 1.68 Å", "Bader_charge_e": 2.13}]}, {"line": "S 2p", "atom": "S2", "which": "the defect's own S", "neighbours_in_r²SCAN": "3 Al at 2.17 to 2.20 Å and 1 B at 2.72 Å", "Bader_charge_in_r²SCAN_e": -1.62, "against": "the line of S_N(+1) in the same crystal", "shift_eV": {"r²SCAN": -1.94, "HSE06": -1.93, "PBEsol": -1.84}, "agreement_between_methods": "The three methods agree on the sign. They span 0.10 eV, or 5% of their mean size.", "parts_in_r²SCAN_eV": {"initial_state": -1.89, "screening": -0.05}, "alignment_and_images_included_in_r²SCAN_eV": -0.87, "reference_sites_in_r²SCAN": [{"neighbours": "4 Al at 2.21 to 2.26 Å", "Bader_charge_e": -1.68}]}, {"line": "Al 2p", "atom": "Al7", "which": "the Al whose bonds the defect changes most, or one of several such, which is on or near a site of its own, 2.2 Å from the nearest part of the defect", "neighbours_in_r²SCAN": "3 N at 1.86 to 1.87 Å and 1 S at 2.17 Å", "Bader_charge_in_r²SCAN_e": 2.37, "against": "the line of Al in the perfect crystal", "shift_eV": {"r²SCAN": -0.44, "HSE06": -0.43, "PBEsol": -0.45}, "agreement_between_methods": "The three methods agree on the sign. They span 0.02 eV, or 5% of their mean size.", "parts_in_r²SCAN_eV": {"initial_state": -0.31, "screening": -0.13}, "alignment_and_images_included_in_r²SCAN_eV": -0.37, "reference_sites_in_r²SCAN": [{"neighbours": "4 N at 1.89 to 1.90 Å", "Bader_charge_e": 2.4}]}], "structure_in_r²SCAN": {"shape": "One B lies 0.95 Å from a 4-fold site of Al, with 3 N at 1.68 to 1.69 Å and 2 Al at 2.19 to 2.20 Å. One S lies on a 4-fold site of N, with 3 Al at 2.17 to 2.20 Å and 1 B at 2.72 Å. Those two atoms are 2.72 Å apart.", "largest_force_eV_per_Å": 0.02, "triplet_above_the_closed_shell_at_this_structure_and_k_point_eV": 2.35, "nearest_and_most_shifted_atoms": {"columns": "atom, x, y and z (Å from the defect's middle), Bader charge (e), and initial-state shift (eV; Al 2p, B 1s, N 1s and S 2p) from its own site in the perfect crystal, or for one of the defect's own atoms from its reference", "rows": ["B1 1.124 0.643 0.421 +0.76 -2.73", "S2 -1.124 -0.643 -0.421 -1.62 -1.89", "N3 0.349 1.867 -0.424 -2.32 -0.56", "N4 1.788 -0.648 -0.430 -2.31 -0.59", "N5 0.436 0.248 1.918 -2.32 -0.36", "Al6 -1.236 -2.719 0.196 +2.37 -0.29", "Al7 -2.984 0.287 0.200 +2.37 -0.31", "Al8 3.284 0.339 0.219 +2.39 -1.05", "Al9 -1.226 -0.706 -2.617 +2.38 -0.21", "Al10 1.950 2.675 0.217 +2.39 -1.02", "Al11 1.922 -0.671 2.615 +2.40 -0.54", "Al12 0.383 1.995 2.618 +2.40 -0.53", "Al13 -1.160 -0.671 2.495 +2.39 -0.07", "N14 1.929 2.934 2.122 -2.40 -0.76", "N15 3.513 0.193 2.126 -2.40 -0.76", "N16 3.573 2.056 -0.536 -2.41 -1.10", "Al17 3.472 2.001 -2.381 +2.40 -0.61", "N18 4.912 -0.666 -0.426 -2.39 -0.59", "Al19 5.034 2.911 0.130 +2.40 -0.66"]}, "references": {"B_Al(0)": "One B lies on a 4-fold site of Al, with 4 N at 1.66 to 1.68 Å.", "S_N(+1)": "One S lies on a 4-fold site of N, with 4 Al at 2.21 to 2.26 Å."}, "primitive_cell_Å": ["3.1071 0.0000 0.0000", "-1.5536 2.6908 0.0000", "0.0000 0.0000 4.9789"], "supercell_matrix": [[-4, 0, 0], [1, -2, 2], [2, 5, 0]], "nearest_image_Å": 12.4}, "run_times": ["r²SCAN relaxation in VASP, with core levels and a triplet's single point, 3 runs (160 atoms): 326 to 589 s each on 16 vCPUs (AMD EPYC, Intel Xeon).", "r²SCAN relaxation of the perfect cell in VASP, with core levels (160 atoms): 205 s on 16 vCPUs (AMD EPYC).", "r²SCAN single point in VASP, and its Bader charges in critic2, 4 runs (160 atoms): 185 to 316 s each on 16 vCPUs (AMD EPYC, Intel Xeon).", "r²SCAN single points without a core hole and with each, in VASP, from a semilocal warm-up, 5 runs (160 atoms): 252 to 570 s each on 16 vCPUs (AMD EPYC).", "HSE06 single point without a core hole, in VASP, from a semilocal warm-up, 4 runs (160 atoms): 448 to 671 s each on 16 vCPUs (AMD EPYC, Intel Xeon).", "HSE06 single point with a core hole, in VASP, from a semilocal warm-up, 7 runs (160 atoms): 383 to 737 s each on 16 vCPUs (AMD EPYC, Intel Xeon).", "PBEsol single points without a core hole and with each, in VASP, from a semilocal warm-up, 5 runs (160 atoms): 89 to 617 s each on 16 vCPUs (AMD EPYC, Intel Xeon).", "PBEsol single point without a core hole, in VASP, from a semilocal warm-up (160 atoms): 59 s on 16 vCPUs (Intel Xeon)."]}